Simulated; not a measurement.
{"reaction": "[Ir(NH₃)₂(H₂O)₄]⁴⁺ + e⁻ ⇌ [Ir(NH₃)₂(H₂O)₄]³⁺", "what": "Reduction of Ir(IV) with 2 × ammonia, at a net charge of +4, to Ir(III), with no proton", "ligand": {"name": "ammonia", "as_a_neutral_molecule": "NH₃", "SMILES_without_its_movable_protons,_and_with_its_donors_numbered": "[NH3:1]"}, "about": "An equilibrium in water at 25 °C and infinite dilution, of the sort that decides what wet etches, cleans and polishes dissolve and keep in solution. A complex here has one central atom, and is given in its lowest form found, with whatever number of bound waters that has. Ions and ligands are crossed to fill series, so many of these species would really precipitate, polymerise or react further, or form too slowly to be seen, and none of that is considered.", "series": ["Reduction of M(IV) with 2 × ammonia, at a net charge of +4, to M(III), with no proton", "Reduction of Ir(IV) with 2 × L, at a net charge of +4, to Ir(III), with no proton", "Reduction of Ir(IV) with n × ammonia, at a net charge of +4, to Ir(III), with no proton", "Reduction of Ir(IV) with 2 × ammonia, at a net charge of q, to Ir(III), with no proton"], "method": {"solvent": "There are two models of the water, both inside a continuum. The fuller one gives each solute 12 explicit outer waters, beyond any that are bound to its centre. The other has no outer waters. The continuum has no hydrogen bonds, and hydrates small or highly charged ions too weakly, so without outer waters a reaction that neutralises charge is often too favourable by many powers of ten.", "structures": "The learned potential OrbMol-v2, with a cheap continuum and corrections from DFT, searched the number of bound waters, the donors, the protons' places, the shape and the conformation. The lowest forms were then relaxed in B3LYP-D4 by PySCF, in C-PCM water with SMD's radii, with def2-SVP on H to F, def2-TZVP on heavier atoms (less the main groups' f functions), and diffuse functions on N, chalcogens and halogens. They were ranked by their free energy in ωB97M-V, the main method, less 8 kJ/mol for each bound water, which is our estimate of its gain from outer waters. The lowest was given outer waters, as were any close second and any likely form with one or two more bound waters, which may last only among outer ones. The lowest of those was then taken, by that method and the potential's vibrations, or by DFT's own where those were in doubt. It's used in every method. The model with no outer waters uses the form from which that cluster was begun, which needn't be its own lowest. Except under its clusters, a species is described below as it is with no outer waters.", "outer_waters": "The learned potential searched about 250 arrangements of the outer waters on that form, and B3LYP-D4 relaxed the whole of the likeliest cluster in which the solute keeps its protons and ligands. Its vibrations are from one-sided differences of DFT's forces, less the potential's estimate of their anharmonic error. A solute X has the chemical potential of X(H₂O)₁₂, less that of (H₂O)₁₂ at a twelfth of the liquid's concentration. One minimum so stands for the liquid's many arrangements. Bound waters may come off as it relaxes, which leaves more than 12 outer ones, and those further ones are subtracted at water's own chemical potential. The solute's conformation isn't searched again among the waters, so it may keep an inner hydrogen bond that they would really open. A free ligand, or an ion with only water's ligands, usually has the mean of two or three independent searches. Any CCSD(T) value with outer waters is ωB97M-V's, plus what CCSD(T) changes in the reaction without them, in which each proton is for this counted as H₃O⁺ less H₂O. There is none if a species has another form among the waters.", "free_energies": "All methods share the terms for nuclear motion: a rigid rotor with B3LYP-D4's unscaled harmonic vibrations, from differences of its forces, with Grimme's free-rotor entropy for modes under about 100 cm⁻¹. Small imaginary wavenumbers, which waters' nearly free turns often give, count as real. The terms include the spin's multiplicity and the symmetry number, which for a complex and its clusters is that of its donors on the nearest ideal polyhedron, halved if it's chiral and its ligand isn't. A linear complex has the whole molecule's, if that is larger. Other forms, conformers and orbital degeneracy aren't counted. Solutes are at 1 mol/L, and water is the pure liquid.", "further_searches": "In a cluster of [Ir(NH₃)₂(H₂O)₄]⁴⁺, the centre took an electron from an outer water, so that it was no longer this ion. The outer waters were searched again, with a closed-shell element standing in for the centre in the learned potential, and that cluster is used.", "energies": "Final energies are single points by PySCF, in the def2-TZVPD basis with density fitting, in SMD's continuum of water at 25 °C, with SMD18's radii for Br and I and at least 2 Å for each metal. Elements past Kr have def2's scalar-relativistic core potentials, and there is no other relativity, no spin–orbit coupling and no counterpoise correction. The second continuum is C-PCM, with 1.2 times the van der Waals radii (1.32 Å for H, and at least 2.4 Å for metals) and no surface tensions. The values in a vacuum are on the same structures. There most ions with two or more negative charges don't bind their last electrons, which only the basis holds in. Open shells are unrestricted. Several fillings of the centre's open shell were tried where its levels lie close.", "water": "With outer waters, a water molecule's chemical potential is the step from (H₂O)₁₂ to (H₂O)₁₃, by the means of about 16 searches of each. Without them, it's that of one molecule in the continuum, at 55.34 mol/L.", "protons": "With outer waters, the proton's chemical potential is calculated, as the step from (H₂O)₁₂ to H⁺(H₂O)₁₂. Without them it isn't calculated: its hydration free energy is −1112.5 kJ/mol, which Tissandier and colleagues derived from measurements (as given by Kelly, Cramer and Truhlar, J. Phys. Chem. B 111, 408).", "electrons": "The electron is at the standard hydrogen electrode, with H₂ gas at 1 bar calculated in the same method.", "properties": "Charges, spins and Wiberg's bond orders are of ωB97M-V's orbitals in SMD, in intrinsic atomic orbitals that are built on the free atoms' Hartree–Fock orbitals. The frontier levels are that calculation's too, where the lowest empty one is often a diffuse state, and the dipole is about the centre of mass.", "tests": "Of 464 species that were searched again with twice the starts, 13 came out over 14 kJ/mol lower with outer waters, which is 2.5 powers of ten in a constant, and 13 as much higher. The largest fall was 25 kJ/mol. Of 925 searches of outer waters on ions that had several, 1 ended over 25 kJ/mol above their middle one, or the lower of two. Such a stray is left out, but wouldn't be noticed in a complex with a ligand, which nearly always has only one. In 189 reactions with no outer waters, ωB97M-V/def2-QZVPPD was 2.9 kJ/mol from the main method on average (4.2% of their free energies' mean size). In 189 reactions with no outer waters, ωB97M-V by Psi4 was 0.9 kJ/mol from the main method on average (1.3% of their free energies' mean size).", "runs": "The runs below include those on rival forms, whose warnings needn't apply to the forms that are used."}, "doubts": ["Some of these results are doubtful; see the notes after them."], "results": [{"model": "with 12 outer waters", "equation": "[Ir(NH₃)₂(H₂O)₄]⁴⁺ + e⁻ ⇌ [Ir(NH₃)₂(H₂O)₄]³⁺", "known_error": "Against 76 potentials that were measured, or follow from measured constants, ωB97M-V's values with 12 outer waters were 0.20 V off on average (34% of their mean size), with a mean error of +0.12. The other methods' average misses were: PBE0-D3(BJ) 0.19, r²SCAN-D4 0.31, CCSD(T) 0.08 (on 12). Between like-charged cases that differ only in the ion or the ligand, the 104 changes were off by 35% of their measured mean size, and 96% of the 83 of 0.2 V or more had the right sign. Within one oxidation state, the 46 changes were off by 14% of their measured mean size, and 100% of the 35 of 0.2 V or more had the right sign. The check of ωB97M-V, whose marks were 0.3 V, 50% and 85%, was passed. For the 5 with this ligand, the mean error was +0.09, with a standard deviation of 0.03. Too few have this case's charges or this ion to give an error for those.", "scatter": "Independent searches of one solute's outer waters scatter by about 6 kJ/mol, which here is a standard deviation of about 0.08 in the value.", "standard potential against the hydrogen electrode, in V": {"ωB97M-V": 2.14, "PBE0-D3(BJ)": 1.89, "r²SCAN-D4": 1.54}, "agreement": "The 3 methods agree in sign, and span 0.60, or 28% of ωB97M-V's value. They share the structures and the model of the water, whose errors aren't in that spread."}, {"model": "with no outer waters", "equation": "[Ir(NH₃)₂(H₂O)₄]⁴⁺ + e⁻ ⇌ [Ir(NH₃)₂(H₂O)₄]³⁺", "known_error": "Against 76 potentials that were measured, or follow from measured constants, ωB97M-V's values with no outer waters were 0.47 V off on average (83% of their mean size), with a mean error of +0.43. The other methods' average misses were: PBE0-D3(BJ) 0.36, r²SCAN-D4 0.27, LC-ωPBE-D3(BJ) 0.44, CCSD(T) 0.29 (on 12). Between like-charged cases that differ only in the ion or the ligand, the 104 changes were off by 29% of their measured mean size, and 99% of the 83 of 0.2 V or more had the right sign. Within one oxidation state, the 46 changes were off by 18% of their measured mean size, and 100% of the 35 of 0.2 V or more had the right sign. The check of ωB97M-V, whose marks were 0.3 V, 50% and 85%, was missed. For the 5 with this ligand, the mean error was +0.44, with a standard deviation of 0.12. Too few have this case's charges or this ion to give an error for those.", "standard potential against the hydrogen electrode, in V": {"ωB97M-V": 3.29, "PBE0-D3(BJ)": 2.93, "r²SCAN-D4": 2.66, "LC-ωPBE-D3(BJ)": 2.98}, "agreement": "The 4 methods agree in sign, and span 0.63, or 19% of ωB97M-V's value. They share the structures and the model of the water, whose errors aren't in that spread.", "in_another_continuum": {"ωB97M-V in C-PCM": 4.02}}], "free_energy's_parts_kJ_per_mol, with H₂ as the reductant": {"ωB97M-V energy in a vacuum": -661.4, "ωB97M-V SMD solvation": 1482.1, "the protons' cited hydration": -1112.5, "B3LYP-D4 nuclear motion, with spin and symmetry": -25.5, "total with no outer waters": -317.3, "ωB97M-V change to the model with outer waters": 110.7, "total with 12 outer waters": -206.6}, "species": [{"species": "[Ir(NH₃)₂(H₂O)₄]⁴⁺", "spin": "doublet", "spins_tried": ["doublet"], "ωB97M-V_⟨S²⟩": 0.753, "coordination_number": 6, "shape": "octahedral", "opposite_each_other": ["H₂O and H₂O", "H₂O and NH₃", "H₂O and NH₃"], "bonds_to_the_centre": [{"donor": "NH₃", "B3LYP-D4_lengths_Å": [2.046, 2.059], "ωB97M-V_bond_orders": [0.58, 0.57]}, {"donor": "H₂O", "B3LYP-D4_lengths_Å": [1.968, 1.972, 2.041, 2.09], "ωB97M-V_bond_orders": [0.54, 0.54, 0.4, 0.34]}], "ωB97M-V_charges_e": {"Ir": 1.74, "NH₃, on average": 0.46, "H₂O, on average": 0.34}, "ωB97M-V_spin_on_the_centre": 0.84, "most_positive_proton": {"on": "O", "ωB97M-V_charge_e": 0.489, "B3LYP-D4_bond_length_Å": 0.98}, "ωB97M-V_levels_eV": {"highest filled": -12.66, "lowest empty": -4.184}, "ωB97M-V_dipole_D": 3.05, "ωB97M-V_SMD_solvation_energy_kJ_per_mol": -3414.5, "B3LYP-D4_zero_point_energy_kJ_per_mol": 488.8, "symmetry_number": 2, "searched": {"relaxations by the learned potential": 528, "constitutions ranked by DFT": 9, "forms that DFT began to relax": 16}, "B3LYP-D4_harmonic_wavenumbers_cm⁻¹": "115 131 136 179 186 201 209 219 230 251 258 266 306 325 338 354 414 432 465 517 547 552 561 596 749 853 860 880 909 913 930 1006 1074 1366 1379 1558 1561 1571 1574 1620 1628 1667 1689 3388 3398 3487 3499 3500 3502 3594 3608 3650 3669 3689 3692 3728 3739", "B3LYP-D4_atoms_Å": "Ir 0.000 0.000 0.000; N 1.425 -1.457 0.293; H 2.359 -1.048 0.429; H 1.214 -2.026 1.125; H 1.479 -2.095 -0.513; N -1.490 -1.396 0.135; H -1.469 -1.870 1.050; H -2.418 -0.964 0.026; H -1.388 -2.121 -0.589; O 1.448 1.433 -0.138; O 0.062 -0.303 -1.948; O -0.109 0.296 1.943; O -1.485 1.450 -0.238; H 1.189 2.307 -0.492; H 0.909 -0.427 -2.426; H -1.176 2.374 -0.164; H -0.834 0.838 2.320; H 2.337 1.215 -0.482; H -0.601 0.120 -2.533; H 0.684 0.327 2.518; H -1.996 1.393 -1.069", "its_clusters_with_outer_waters": [{"hydrogen_bonds_given_to_the_outer_waters": 12, "hydrogen_bonds_taken_from_them": 1, "ωB97M-V_charge_on_them_e": 1.1, "B3LYP-D4_bonds_to_the_centre_Å": {"NH₃": [2.054, 2.061], "H₂O": [1.958, 1.968, 2.057, 2.104]}, "ωB97M-V_chemical_potential_less_that_with_no_outer_waters_kJ_per_mol": -164.9}], "the_first_cluster's_B3LYP-D4_atoms_Å": "Ir 0.000 0.000 0.000; N 1.169 -1.695 -0.085; H 2.081 -1.547 -0.551; H 1.361 -2.057 0.855; H 0.666 -2.437 -0.604; N -1.694 -1.155 0.134; H -2.039 -1.169 1.099; H -2.450 -0.786 -0.473; H -1.518 -2.128 -0.171; O 1.624 1.256 -0.117; O -0.150 -0.039 -1.962; O 0.138 0.018 1.953; O -1.267 1.677 0.104; H 1.422 2.126 0.335; H 0.686 -0.177 -2.564; H -0.767 2.478 0.407; H -0.441 0.675 2.498; H 2.526 0.907 0.210; H -0.844 0.610 -2.347; H 1.066 -0.199 2.390; H -1.645 1.874 -0.800; O 2.408 -0.577 2.841; H 2.688 -0.111 3.644; H 3.041 -0.308 2.132; O -2.045 1.574 -2.420; H -2.802 0.937 -2.398; H -2.177 2.212 -3.168; O 3.720 -1.351 -1.525; H 4.202 -2.142 -1.809; H 3.222 -1.026 -2.309; O 3.858 0.235 0.639; H 4.623 0.828 0.691; H 4.009 -0.366 -0.135; O -1.332 1.605 3.289; H -1.676 2.301 2.705; H -0.857 2.076 3.994; O -2.407 3.297 -4.474; H -1.679 3.291 -5.117; H -2.490 4.226 -4.207; O 1.952 -0.235 -3.341; H 1.849 -0.464 -4.278; H 2.240 0.719 -3.300; O -3.622 -0.543 -1.990; H -3.251 -1.248 -2.573; H -4.584 -0.655 -2.006; O -0.763 -3.448 -1.350; H -0.881 -4.406 -1.265; H -1.256 -3.183 -2.161; O 0.597 3.446 0.945; H 0.770 4.302 0.519; H 0.676 3.604 1.900; O 2.578 2.264 -2.681; H 2.030 2.968 -3.062; H 2.194 2.091 -1.799; O -2.234 -2.427 -3.476; H -1.675 -1.972 -4.127; H -2.741 -3.074 -3.992"}, {"species": "[Ir(NH₃)₂(H₂O)₄]³⁺", "spin": "singlet", "spins_tried": ["singlet"], "coordination_number": 6, "shape": "octahedral", "opposite_each_other": ["H₂O and H₂O", "H₂O and NH₃", "H₂O and NH₃"], "bonds_to_the_centre": [{"donor": "NH₃", "B3LYP-D4_lengths_Å": [2.055, 2.055], "ωB97M-V_bond_orders": [0.54, 0.54]}, {"donor": "H₂O", "B3LYP-D4_lengths_Å": [2.069, 2.07, 2.11, 2.111], "ωB97M-V_bond_orders": [0.38, 0.38, 0.31, 0.31]}], "ωB97M-V_charges_e": {"Ir": 1.3, "NH₃, on average": 0.37, "H₂O, on average": 0.24}, "most_positive_proton": {"on": "O", "ωB97M-V_charge_e": 0.457, "B3LYP-D4_bond_length_Å": 0.975}, "ωB97M-V_levels_eV": {"highest filled": -10.366, "lowest empty": 0.301}, "ωB97M-V_dipole_D": 3.75, "ωB97M-V_SMD_solvation_energy_kJ_per_mol": -1932.4, "B3LYP-D4_zero_point_energy_kJ_per_mol": 483.7, "symmetry_number": 2, "searched": {"relaxations by the learned potential": 352, "constitutions ranked by DFT": 5, "forms that DFT began to relax": 7}, "B3LYP-D4_harmonic_wavenumbers_cm⁻¹": "28 61 83 99 142 151 164 171 188 200 208 219 227 230 239 434 444 467 500 533 545 614 631 664 684 787 794 831 842 850 854 858 910 1340 1349 1581 1582 1584 1588 1602 1613 1618 1626 3416 3418 3515 3516 3519 3520 3683 3689 3703 3706 3752 3754 3771 3774", "B3LYP-D4_atoms_Å": "Ir 0.000 0.000 0.000; N 0.137 -0.625 1.953; H -0.711 -0.410 2.489; H 0.280 -1.640 2.023; H 0.921 -0.182 2.445; N -0.381 1.920 0.624; H -0.514 2.550 -0.176; H 0.387 2.310 1.183; H -1.230 1.984 1.197; O 0.335 -1.978 -0.657; O -0.137 0.675 -1.994; O -2.030 -0.398 0.052; O 2.028 0.411 0.025; H 0.307 -2.066 -1.627; H 2.581 -0.364 -0.190; H -2.539 0.054 -0.647; H -0.922 0.344 -2.467; H -2.235 -1.347 -0.041; H 1.189 -2.359 -0.382; H 0.628 0.426 -2.543; H 2.294 1.109 -0.603", "its_clusters_with_outer_waters": [{"hydrogen_bonds_given_to_the_outer_waters": 10, "hydrogen_bonds_taken_from_them": 3, "ωB97M-V_charge_on_them_e": 0.7, "B3LYP-D4_bonds_to_the_centre_Å": {"NH₃": [2.061, 2.061], "H₂O": [2.064, 2.084, 2.108, 2.108]}, "ωB97M-V_chemical_potential_less_that_with_no_outer_waters_kJ_per_mol": -61.3}], "the_first_cluster's_B3LYP-D4_atoms_Å": "Ir 0.000 0.000 0.000; N 0.509 -0.912 1.777; H -0.200 -0.761 2.504; H 0.615 -1.926 1.665; H 1.399 -0.561 2.146; N -0.423 1.766 0.976; H -0.911 2.431 0.367; H 0.428 2.235 1.301; H -1.021 1.609 1.798; O 0.448 -1.832 -0.942; O -0.519 0.962 -1.802; O -1.975 -0.608 0.273; O 1.967 0.606 -0.158; H 0.149 -1.943 -1.895; H 2.549 -0.163 -0.398; H -2.554 -0.230 -0.441; H -1.459 0.760 -2.049; H -2.052 -1.608 0.162; H 1.431 -1.972 -0.938; H 0.056 0.678 -2.585; H 2.157 1.359 -0.805; O -2.021 -3.163 -0.242; H -1.060 -3.267 -0.360; H -2.313 -3.845 0.416; O -3.081 0.210 -2.011; H -3.201 -0.695 -2.394; H -3.875 0.725 -2.219; O 3.731 -2.850 1.768; H 3.084 -3.514 2.053; H 3.746 -2.200 2.489; O 3.107 -1.760 -0.631; H 3.382 -2.175 0.227; H 3.793 -1.973 -1.282; O 2.502 2.585 -1.776; H 1.669 3.117 -1.843; H 3.158 3.177 -1.377; O 0.869 0.162 -3.860; H 1.812 0.072 -3.652; H 0.508 -0.758 -3.851; O 0.598 -4.661 -4.302; H 0.717 -5.297 -3.579; H 1.470 -4.609 -4.726; O -0.325 -2.233 -3.431; H -1.303 -2.316 -3.342; H 0.006 -3.109 -3.745; O -2.943 -4.995 1.536; H -2.400 -5.797 1.607; H -2.989 -4.653 2.443; O -2.972 -2.396 -2.716; H -2.775 -2.808 -1.841; H -3.648 -2.949 -3.136; O -2.148 0.237 2.959; H -2.415 -0.126 2.091; H -2.962 0.289 3.482; O 0.019 3.704 -1.856; H -0.246 4.110 -2.696; H -0.335 2.788 -1.888"}], "notes_on_the_results": {"doubts": ["[Ir(NH₃)₂(H₂O)₄]⁴⁺: Other clusters with outer waters were dropped as DFT relaxed them (in 1 attempt, the centre took an electron from an outer water; in 1 attempt, a hydroxide or hydronium ion split off), so any that lasted may be untypical."]}, "run_times": ["a search by a learned potential (OrbMol-v2, with a cheap continuum), with single points by B3LYP-D4 in C-PCM water in PySCF, 3 runs (3 to 21 atoms): 18 to 200 s each on 8 vCPUs (AMD EPYC, Intel Xeon).", "relaxation of the likeliest forms by B3LYP-D4 in C-PCM water, in PySCF, 4 runs (21 to 24 atoms): 191 to 1,495 s each on 8 vCPUs (AMD EPYC).", "a search by a learned potential (OrbMol-v2, with a cheap continuum), with single points and forces by B3LYP-D4 in C-PCM water in PySCF, 3 runs (21 to 24 atoms): 216 to 302 s each on 8 vCPUs (AMD EPYC).", "relaxation of the likeliest forms by B3LYP-D4 in C-PCM water, in PySCF (3 atoms): 17 s on 4 vCPUs (AMD EPYC).", "vibrations by B3LYP-D4 in C-PCM water, in PySCF, 2 runs (2 to 3 atoms): 5 to 7 s each on 4 vCPUs (AMD EPYC).", "def2-TZVPD single points in PySCF, in four functionals in SMD water, and in ωB97M-V also in C-PCM and a vacuum, 9 runs (2 to 21 atoms): 5 to 809 s each on 4 vCPUs (AMD EPYC, Intel Xeon).", "vibrations by B3LYP-D4 in C-PCM water, in PySCF, 3 runs (21 atoms): 328 to 533 s each on 16 vCPUs (AMD EPYC, Intel Xeon).", "a search of outer waters by a learned potential (OrbMol-v2, with a cheap continuum), 2 runs (57 atoms): 706 to 1,396 s each on 32 vCPUs (AMD EPYC).", "relaxation with outer waters by B3LYP-D4 in C-PCM water, in PySCF, 2 runs (57 atoms): 1,440 to 1,450 s each on 16 vCPUs (AMD EPYC, Intel Xeon).", "def2-TZVPD single points in PySCF, in three functionals in SMD water, 2 runs (57 atoms): 1,085 to 2,514 s each on 16 vCPUs (AMD EPYC, Intel Xeon).", "a search of outer waters by a learned potential (OrbMol-v2, with a cheap continuum), with a closed-shell stand-in for the centre (57 atoms): 1,050 s on 32 vCPUs (Intel Xeon).", "relaxation with outer waters by B3LYP-D4 in C-PCM water, in PySCF (57 atoms): 3,606 s on 32 vCPUs (AMD EPYC).", "def2-TZVPD single points in PySCF, in three functionals in SMD water (57 atoms): 1,912 s on 32 vCPUs (AMD EPYC).", "vibrations with outer waters by B3LYP-D4 in C-PCM water, in PySCF, 5 runs (57 atoms): 2,190 to 3,464 s each on 32 vCPUs (AMD EPYC).", "relaxation by B3LYP-D4 in C-PCM water, in PySCF (2 atoms): 17 s on 4 vCPUs (AMD EPYC)."]}